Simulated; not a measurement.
{"formula": "CrN", "space_group": "Fm-3m", "property": "the elastic constants, and the bulk, shear and Young's moduli", "method": {"name": "small strains, starting from the crystal as relaxed in LAK", "program": "VASP 6.6.1", "run_in": "LAK", "as_run": ["VASP strained the relaxed crystal, in LAK."], "in_general": "The cell is strained slightly along each independent direction, its atoms are relaxed, and the elastic constants are read from the stresses, in the ground state's own method and magnetic order. The moduli are Hill's means for a dense polycrystal at 0 K. They say how a perfect crystal gives at first, and nothing of when it yields or breaks. Our DFT code, VASP or ABINIT gives the forces and stresses, and our own scripts fit the constants to them. Outside our DFT code they also relax the atoms, and they correct VASP's stress for its cutoff."}, "notes": ["VASP strained the relaxed crystal, in LAK."], "caution": "Some of these results are doubtful; see the notes after them.", "values": {"bulk_modulus_in_GPa": null, "shear_modulus_in_GPa": null, "Young's_modulus_in_GPa": null}, "structure": {"cell": {"a": 4.19}, "sites": [["Cr", "4a", 0, 0, 0], ["N", "4b", 0.5, 0.5, 0.5]], "relaxed_in": "LAK", "starting_structure": "a measured one from the Crystallography Open Database"}, "notes_on_the_results": {"notes": ["Stiffness: no reliable result. A strained cell lies 1.8 meV per atom lower than it would if its stress were linear in the strain, so the stresses give no reliable elastic constants. That can happen where a strain lets an open shell's orbitals or spins settle into another state, or where the crystal is near an instability.", "A linear fit to the stresses all the same gives, in GPa, C₁₁ = 580, C₁₂ = 91.8, C₄₄ = 162 (atoms relaxed under strains of about 1%, averaged over magnetic domains). Hill's mean of those gives a bulk modulus of 255 GPa and a shear modulus of 191 GPa. These numbers may be far off, and don't count as results."]}, "run_times": {"this_calculation": ["The learned potential PET-OMat, finite-difference Hessian to precondition DFT's relaxation, 7 runs (8 atoms): 8 s each on 4 vCPUs (AMD EPYC), summing to 56 s.", "VASP, LAK relaxation in a fixed cell for the elastic constants, 7 runs (8 atoms, 700 k-points, spin-polarised): from 7.4 min (3 steps) to 31 min (7 steps) on 16 vCPUs (AMD EPYC), summing to 2.5 h.", "Together these used 41 vCPU-hours."]}}